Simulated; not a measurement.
{"material": "Co on β-Ga₂O₃(100)", "family": "contacts to zinc oxide and gallium oxide", "design": {"semiconductor": "beta-Ga2O3", "face": "(100)", "contact": "Co"}, "name": "Co on β-Ga₂O₃(100)", "semiconductor": "beta-Ga2O3", "semiconductor_face": "(100)", "contact": "Co", "contact_structure": "hcp", "contact_space_group": "P6_3/mmc", "spin": "parallel moments", "terminating_element": null, "segregated_element": null, "method": "Periodic cells of alternating semiconductor and contact, each with two interfaces and its own orientation of the contact, which takes the strain. The learned potential PET-MAD chose each cell's endings and arrangement. The DFT code then relaxed all but the semiconductor's middle in r²SCAN (PAW, 480 eV). A barrier joins r²SCAN's Fermi level to the bulk's HSE06 band edges through the electrostatic potential in that middle. It and the interface energy are means of the cell's two interfaces. The interface energy is against the bulk semiconductor and the strained contact, whose strain energy is the learned potential's, at the chemical potentials given, which are in the middle of any range that is left free, and against the pure element for any added atoms. That with no reservoir has each cell at the potentials that favour it least, of those that the two crystals allow. A relaxation has settled once its forces are under 0.12 eV/Å and the next step promises under 0.03 eV, or once they are under 0.35 eV/Å and two steps have gained under 0.03 eV.", "check_against_measurements": {"summary": "This method failed its comparison with measurements on such contacts. Against published electron barriers of 28 contacts on ZnO and β-Ga₂O₃, it was 0.57 eV off (root mean square), and 0.28 eV too low on average. The difference between two contacts was 0.75 eV off, which is worse than the 0.25 eV of predicting none, as it makes barriers vary with the metal far more than measured ones do. Compounds and interface energies are unchecked. That comparison came before the search was made to favour stoichiometric faces, and a rerun of most of its cases was still worse than predicting none. The calculated gaps of ZnO and β-Ga₂O₃ are only 2.50 and 4.19 eV, against a measured 3.35 (as quoted in Allen's thesis, University of Canterbury, 2008) and 4.88 (as quoted by Mock et al., Physical Review B 96, 245205, 2017), so hole barriers are probably too low. So these values are this method's, and aren't known to be a real contact's.", "properties": {}}, "notes": ["with one cell, the barrier is that of the arrangement found, and another search could give a different one", "every interface is clean and at 0 K; the search lets the outer 3 to 4 Å of each crystal mix, which for a reactive metal can take up most or all of the contact, as that may be only 11 Å thick", "the search is short and can miss the lowest arrangement, and the barriers have no image lowering or band bending", "the k-mesh is shifted to leave out the zone's centre, so states at a band's very edge aren't sampled; a negative barrier means that the Fermi level lies in the band, and its size is rough", "in choosing the cells, any more or less O than a stoichiometric face has was priced at whichever end of the semiconductor's range of chemical potentials favours it least", "the learned potential has no spin; in r²SCAN the moments were set parallel and no other order was tried, though the real crystal may be antiferromagnetic or nonmagnetic"], "caution": "Some of these results are doubtful; see the notes after them.", "electron_barrier_eV": 0.6, "hole_barrier_eV": 3.59, "hse06_band_gap_eV": 4.19, "interface_energy_J_per_m2": 2.5, "interface_energy_with_no_reservoir_J_per_m2": 2.5, "values_are": "means over the cells", "cells_without_a_result": 0, "barrier_standard_error_eV": 0.27, "barrier_standard_error_is": "from the 0.27 eV by which such a contact's cells usually scatter", "chemical_potentials_against_the_elements_eV": {"Ga": -2.61, "O": -1.74, "Co": 0.0}, "cells": [{"contact_face": "(0001)", "contact_strains_percent": [3.1, -2.9], "area_angstrom2": 52.9, "formula": "Co70Ga48O72", "electron_barrier_eV": 0.6, "hole_barrier_eV": 3.59, "interface_energy_J_per_m2": 2.5, "k_mesh": [4, 4, 1], "largest_force_eV_per_angstrom": 0.19, "relaxation_settled": false, "thickest_mixed_layer_angstrom": 0.0, "contact_atoms": 70, "contact_atoms_over_3.6_angstrom_from_the_semiconductors": 50, "structure_from_the_learned_potential": {"lattice_angstrom": [[3.038, 5.808, 0.0], [-6.077, 5.808, 0.0], [0.299, 3.186, 37.68]], "species": ["Co", "Co", "Co", "Co", "Co", "Co", "Co", "Co", "Co", "Co", "Co", "Co", "Co", "Co", "Co", "Co", "Co", "Co", "Co", "Co", "O", "O", "O", "O", "Ga", "Ga", "O", "O", "Ga", "Ga", "Ga", "Ga", "O", "O", "O", "O", "O", "O", "Ga", "Ga", "Ga", "Ga", "Ga", "Ga", "O", "O", "O", "O", "O", "O", "O", "O", "O", "O", "O", "O", "Ga", "Ga", "Ga", "Ga", "Ga", "Ga", "O", "O", "O", "O", "O", "O", "Ga", "Ga", "Ga", "Ga", "Ga", "Ga", "O", "O", "O", "O", "O", "O", "O", "O", "O", "O", "O", "O", "Ga", "Ga", "Ga", "Ga", "Ga", "Ga", "O", "O", "O", "O", "O", "O", "Ga", "Ga", "Ga", "Ga", "Ga", "Ga", "O", "O", "O", "O", "O", "O", "O", "O", "O", "O", "O", "O", "Ga", "Ga", "Ga", "Ga", "Ga", "Ga", "O", "O", "O", "O", "O", "O", "Ga", "Ga", "Ga", "Ga", "O", "Ga", "Ga", "O", "O", "O", "O", "O", "Co", "Co", "Co", "Co", "Co", "Co", "Co", "Co", "Co", "Co", "Co", "Co", "Co", "Co", "Co", "Co", "Co", "Co", "Co", "Co", "Co", "Co", "Co", "Co", "Co", "Co", "Co", "Co", "Co", "Co", "Co", "Co", "Co", "Co", "Co", "Co", "Co", "Co", "Co", "Co", "Co", "Co", "Co", "Co", "Co", "Co", "Co", "Co", "Co", "Co"], "cartesian_positions_angstrom": [[0.799, 7.469, -15.05], [-1.695, 8.018, -15.045], [-2.218, 10.417, -15.024], [1.365, 5.133, -15.017], [-4.198, 8.607, -14.97], [-2.853, 4.052, -14.964], [0.161, 1.109, -14.939], [-1.111, 5.721, -14.929], [-0.469, 3.418, -14.88], [-3.489, 6.322, -14.844], [-2.779, 9.005, -13.268], [-0.256, 8.439, -13.262], [0.319, 6.132, -13.184], [2.759, 5.51, -13.174], [-0.954, 1.964, -12.986], [0.993, 3.872, -12.975], [-1.515, 4.406, -12.95], [-4.572, 7.267, -12.948], [-4.044, 4.852, -12.952], [-1.975, 6.803, -12.938], [-1.598, 7.324, -11.018], [-1.462, 1.607, -11.023], [-4.471, 4.325, -11.013], [1.461, 4.228, -10.993], [-3.039, 8.734, -10.931], [-3.042, 2.91, -10.927], [-4.576, 7.412, -10.964], [-1.507, 4.238, -10.949], [-0.004, 2.92, -10.808], [1.523, 5.828, -10.047], [-4.546, 5.846, -9.968], [-1.523, 5.806, -9.961], [-0.016, 0.037, -9.002], [0.024, 5.864, -9.001], [-3.035, 8.732, -8.994], [-0.004, 8.686, -8.992], [-3.036, 5.868, -8.954], [-0.002, 2.894, -8.911], [-1.52, 8.721, -7.904], [1.54, 2.921, -7.873], [-1.541, 2.91, -7.872], [-3.04, 11.545, -7.034], [0.004, 5.737, -7.033], [-3.04, 5.736, -7.017], [-1.52, 4.528, -7.028], [-4.56, 4.52, -7.03], [1.525, 4.525, -7.005], [-1.514, 7.152, -6.913], [-4.554, 7.146, -6.909], [1.513, 7.143, -6.901], [-3.037, 5.958, -5.07], [0.005, 0.151, -5.074], [-0.004, 5.957, -5.073], [-3.038, 8.578, -4.931], [0.0, 2.77, -4.931], [0.0, 8.578, -4.931], [-1.519, 7.369, -4.864], [-4.557, 7.369, -4.864], [-1.519, 1.561, -4.864], [-3.038, 4.38, -4.054], [-3.038, 10.188, -4.054], [0.0, 4.38, -4.054], [-1.519, 4.423, -3.02], [-4.557, 4.423, -3.02], [1.519, 4.423, -3.02], [-1.519, 7.234, -2.931], [-4.557, 7.234, -2.931], [1.519, 7.234, -2.931], [0.0, 7.276, -1.897], [-3.038, 7.276, -1.897], [0.0, 1.469, -1.897], [-1.519, 4.288, -1.087], [-1.519, 10.096, -1.087], [1.519, 4.288, -1.087], [0.0, 3.079, -1.02], [-3.038, 3.079, -1.02], [-3.038, 8.886, -1.02], [0.0, 5.69, -0.913], [-3.038, 5.69, -0.913], [-3.038, 11.498, -0.913], [-1.519, 4.504, 0.913], [-4.557, 4.504, 0.913], [1.519, 4.504, 0.913], [-1.519, 7.116, 1.02], [-4.557, 7.116, 1.02], [1.519, 7.116, 1.02], [0.0, 5.907, 1.087], [-3.038, 5.907, 1.087], [0.0, 0.099, 1.087], [-1.519, 2.918, 1.897], [-1.519, 8.726, 1.897], [1.519, 2.918, 1.897], [0.0, 2.961, 2.931], [-3.038, 2.961, 2.931], [-3.038, 8.769, 2.931], [0.0, 5.772, 3.02], [-3.038, 5.772, 3.02], [-3.038, 11.58, 3.02], [1.519, 5.814, 4.054], [-1.519, 5.814, 4.054], [-4.557, 5.814, 4.054], [0.0, 2.826, 4.864], [0.0, 8.634, 4.864], [-3.038, 8.634, 4.864], [-4.557, 7.424, 4.931], [-1.519, 1.616, 4.931], [-1.519, 7.424, 4.931], [1.516, 4.236, 5.074], [-1.52, 4.237, 5.071], [-1.514, 10.046, 5.074], [-3.031, 8.857, 6.902], [-0.003, 3.048, 6.908], [-3.042, 3.04, 6.913], [-3.043, 11.474, 7.006], [-3.038, 5.666, 7.033], [0.003, 5.672, 7.034], [-1.519, 4.46, 7.016], [1.521, 4.457, 7.033], [-4.561, 4.456, 7.034], [-0.021, 1.464, 7.869], [-3.017, 7.286, 7.878], [0.001, 7.281, 7.905], [-4.561, 7.301, 8.91], [-1.519, 4.32, 8.953], [1.518, 7.27, 8.991], [-1.514, 7.317, 8.994], [1.542, 4.345, 9.002], [-1.538, 10.135, 9.003], [-0.006, 4.342, 9.963], [-3.029, 4.382, 9.967], [-3.036, 10.173, 10.05], [-4.562, 7.277, 10.808], [-3.056, 5.959, 10.939], [1.517, 7.265, 10.926], [-1.519, 7.28, 10.93], [0.011, 2.781, 10.968], [-0.082, 5.869, 10.997], [0.058, 0.153, 11.003], [-3.097, 8.579, 11.013], [-2.955, 2.869, 11.029], [-0.461, 5.346, 12.931], [-3.052, 5.812, 12.938], [-2.531, 3.396, 12.951], [-0.001, 2.95, 12.955], [-3.566, 8.223, 12.977], [-5.515, 6.314, 12.978], [-1.802, 9.86, 13.168], [1.833, 4.676, 13.181], [1.259, 6.98, 13.257], [-1.261, 7.545, 13.268], [-1.975, 4.865, 14.837], [-5.034, 7.765, 14.878], [0.402, 4.262, 14.925], [-4.402, 5.459, 14.932], [-1.342, 2.593, 14.962], [-2.687, 7.147, 14.965], [-3.196, 9.483, 15.012], [-0.705, 8.96, 15.02], [-0.175, 6.559, 15.041], [2.314, 6.011, 15.045], [-3.012, 5.808, 16.897], [-3.641, 8.135, 16.908], [0.035, 2.914, 16.902], [-1.796, 9.9, 16.91], [1.827, 4.657, 16.913], [-0.605, 5.221, 16.906], [-5.419, 6.419, 16.912], [1.246, 7.0, 16.912], [-1.212, 7.567, 16.901], [-2.381, 3.512, 16.912], [-1.982, 4.857, 18.84], [-2.59, 7.177, 18.834], [-5.019, 7.76, 18.845], [-0.77, 8.919, 18.835], [-3.199, 9.502, 18.836], [0.448, 4.275, 18.839], [-4.411, 5.437, 18.841], [2.27, 6.014, 18.84], [-0.162, 6.598, 18.831], [-1.371, 2.533, 18.84], [-3.011, 5.838, 20.766], [-3.594, 8.158, 20.767], [0.026, 2.929, 20.768], [-1.819, 9.867, 20.768], [1.85, 4.646, 20.78], [-0.556, 5.259, 20.767], [-5.466, 6.403, 20.773], [1.22, 6.972, 20.767], [-1.182, 7.559, 20.774], [-2.427, 3.494, 20.763]]}, "structure_relaxed_in_r2scan": {"lattice_angstrom": [[3.038, 5.808, 0.0], [-6.077, 5.808, 0.0], [0.28, 3.142, 38.487]], "species": ["Co", "Co", "Co", "Co", "Co", "Co", "Co", "Co", "Co", "Co", "Co", "Co", "Co", "Co", "Co", "Co", "Co", "Co", "Co", "Co", "O", "O", "O", "O", "Ga", "Ga", "O", "O", "Ga", "Ga", "Ga", "Ga", "O", "O", "O", "O", "O", "O", "Ga", "Ga", "Ga", "Ga", "Ga", "Ga", "O", "O", "O", "O", "O", "O", "O", "O", "O", "O", "O", "O", "Ga", "Ga", "Ga", "Ga", "Ga", "Ga", "O", "O", "O", "O", "O", "O", "Ga", "Ga", "Ga", "Ga", "Ga", "Ga", "O", "O", "O", "O", "O", "O", "O", "O", "O", "O", "O", "O", "Ga", "Ga", "Ga", "Ga", "Ga", "Ga", "O", "O", "O", "O", "O", "O", "Ga", "Ga", "Ga", "Ga", "Ga", "Ga", "O", "O", "O", "O", "O", "O", "O", "O", "O", "O", "O", "O", "Ga", "Ga", "Ga", "Ga", "Ga", "Ga", "O", "O", "O", "O", "O", "O", "Ga", "Ga", "Ga", "Ga", "O", "Ga", "Ga", "O", "O", "O", "O", "O", "Co", "Co", "Co", "Co", "Co", "Co", "Co", "Co", "Co", "Co", "Co", "Co", "Co", "Co", "Co", "Co", "Co", "Co", "Co", "Co", "Co", "Co", "Co", "Co", "Co", "Co", "Co", "Co", "Co", "Co", "Co", "Co", "Co", "Co", "Co", "Co", "Co", "Co", "Co", "Co", "Co", "Co", "Co", "Co", "Co", "Co", "Co", "Co", "Co", "Co"], "cartesian_positions_angstrom": [[0.804, 7.468, -15.262], [-1.671, 8.02, -15.297], [-2.221, 10.39, -15.269], [1.383, 5.125, -15.254], [-4.144, 8.612, -15.234], [-2.859, 4.017, -15.202], [0.179, 1.11, -15.171], [-1.086, 5.71, -15.194], [-0.46, 3.413, -15.128], [-3.486, 6.322, -15.102], [-2.737, 9.003, -13.444], [-0.32, 8.412, -13.42], [0.31, 6.102, -13.385], [2.754, 5.509, -13.375], [-0.962, 2.0, -13.208], [0.967, 3.814, -13.222], [-1.525, 4.356, -13.135], [-4.534, 7.263, -13.119], [-3.99, 4.887, -13.198], [-2.074, 6.739, -13.212], [-1.529, 7.421, -10.974], [-1.508, 1.634, -10.964], [-4.531, 4.247, -10.931], [1.497, 4.228, -10.935], [-3.043, 8.733, -10.85], [-3.032, 2.943, -10.822], [-4.571, 7.418, -10.94], [-1.514, 4.245, -10.916], [-0.002, 2.93, -10.811], [1.518, 5.841, -10.006], [-4.558, 5.834, -9.973], [-1.517, 5.851, -9.982], [-0.012, 0.047, -8.957], [0.008, 5.866, -8.958], [-3.034, 8.719, -8.895], [-0.001, 8.713, -8.883], [-3.035, 5.867, -8.95], [-0.001, 2.907, -8.873], [-1.521, 8.739, -7.851], [1.525, 2.933, -7.852], [-1.521, 2.93, -7.843], [-3.04, 11.556, -7.028], [0.003, 5.737, -7.031], [-3.037, 5.736, -7.027], [-1.517, 4.536, -6.951], [-4.564, 4.538, -6.959], [1.526, 4.536, -6.951], [-1.518, 7.147, -6.864], [-4.546, 7.148, -6.865], [1.51, 7.148, -6.858], [-3.039, 5.964, -5.04], [0.001, 0.157, -5.033], [-0.002, 5.964, -5.038], [-3.038, 8.578, -4.931], [0.0, 2.77, -4.931], [0.0, 8.578, -4.931], [-1.519, 7.369, -4.864], [-4.557, 7.369, -4.864], [-1.519, 1.561, -4.864], [-3.038, 4.38, -4.054], [-3.038, 10.188, -4.054], [0.0, 4.38, -4.054], [-1.519, 4.423, -3.02], [-4.557, 4.423, -3.02], [1.519, 4.423, -3.02], [-1.519, 7.234, -2.931], [-4.557, 7.234, -2.931], [1.519, 7.234, -2.931], [0.0, 7.276, -1.897], [-3.038, 7.276, -1.897], [0.0, 1.469, -1.897], [-1.519, 4.288, -1.087], [-1.519, 10.096, -1.087], [1.519, 4.288, -1.087], [0.0, 3.079, -1.02], [-3.038, 3.079, -1.02], [-3.038, 8.886, -1.02], [0.0, 5.69, -0.913], [-3.038, 5.69, -0.913], [-3.038, 11.498, -0.913], [-1.519, 4.504, 0.913], [-4.557, 4.504, 0.913], [1.519, 4.504, 0.913], [-1.519, 7.116, 1.02], [-4.557, 7.116, 1.02], [1.519, 7.116, 1.02], [0.0, 5.907, 1.087], [-3.038, 5.907, 1.087], [0.0, 0.099, 1.087], [-1.519, 2.918, 1.897], [-1.519, 8.726, 1.897], [1.519, 2.918, 1.897], [0.0, 2.961, 2.931], [-3.038, 2.961, 2.931], [-3.038, 8.769, 2.931], [0.0, 5.772, 3.02], [-3.038, 5.772, 3.02], [-3.038, 11.58, 3.02], [1.519, 5.814, 4.054], [-1.519, 5.814, 4.054], [-4.557, 5.814, 4.054], [0.0, 2.826, 4.864], [0.0, 8.634, 4.864], [-3.038, 8.634, 4.864], [-4.557, 7.424, 4.931], [-1.519, 1.616, 4.931], [-1.519, 7.424, 4.931], [1.517, 4.23, 5.039], [-1.52, 4.23, 5.04], [-1.515, 10.038, 5.04], [-3.032, 8.856, 6.862], [-0.009, 3.057, 6.862], [-3.048, 3.042, 6.869], [-3.043, 11.476, 6.947], [-3.039, 5.673, 6.966], [-0.006, 5.667, 6.96], [-1.526, 4.462, 7.02], [1.518, 4.461, 7.027], [-4.56, 4.461, 7.028], [-0.012, 1.462, 7.842], [-3.023, 7.277, 7.866], [-0.013, 7.267, 7.875], [-4.563, 7.291, 8.87], [-1.512, 4.345, 8.937], [1.516, 7.277, 8.901], [-1.519, 7.292, 8.937], [1.529, 4.348, 8.954], [-1.534, 10.147, 8.957], [0.002, 4.371, 9.972], [-3.035, 4.362, 9.958], [-3.042, 10.168, 10.008], [-4.564, 7.267, 10.796], [-3.066, 5.945, 10.916], [1.526, 7.283, 10.85], [-1.522, 7.273, 10.922], [0.01, 2.779, 10.926], [-0.005, 5.931, 10.971], [0.022, 0.16, 10.947], [-3.084, 8.577, 10.97], [-2.992, 2.811, 10.966], [-0.561, 5.247, 13.142], [-3.047, 5.755, 13.08], [-2.514, 3.356, 13.086], [-0.038, 2.852, 13.096], [-3.603, 8.126, 13.16], [-5.556, 6.294, 13.152], [-1.816, 9.813, 13.357], [1.808, 4.59, 13.373], [1.17, 6.907, 13.396], [-1.268, 7.478, 13.426], [-1.99, 4.815, 15.023], [-5.044, 7.717, 15.066], [0.402, 4.201, 15.158], [-4.407, 5.415, 15.145], [-1.371, 2.516, 15.173], [-2.666, 7.098, 15.215], [-3.195, 9.412, 15.229], [-0.699, 8.882, 15.23], [-0.175, 6.501, 15.286], [2.314, 5.965, 15.234], [-3.071, 5.733, 17.223], [-3.711, 8.08, 17.224], [-0.031, 2.841, 17.221], [-1.882, 9.841, 17.22], [1.746, 4.609, 17.207], [-0.679, 5.161, 17.221], [-5.494, 6.345, 17.225], [1.166, 6.934, 17.229], [-1.288, 7.522, 17.213], [-2.461, 3.439, 17.234], [-2.001, 4.796, 19.263], [-2.613, 7.116, 19.221], [-5.044, 7.698, 19.256], [-0.782, 8.859, 19.217], [-3.22, 9.438, 19.2], [0.43, 4.213, 19.226], [-4.427, 5.374, 19.24], [2.255, 5.95, 19.218], [-0.183, 6.53, 19.2], [-1.388, 2.476, 19.238], [-3.081, 5.769, 21.229], [-3.673, 8.086, 21.215], [-0.049, 2.865, 21.234], [-1.881, 9.814, 21.214], [1.787, 4.582, 21.22], [-0.633, 5.18, 21.226], [-5.53, 6.349, 21.226], [1.159, 6.918, 21.213], [-1.248, 7.492, 21.216], [-2.493, 3.439, 21.232]]}}], "notes_on_the_results": {"notes": ["the relaxation of cell 1 stopped before it had settled, so those values aren't a fully relaxed interface's", "the valence edge is the highest level on the k-mesh, without spin–orbit coupling, so the gap and the hole barrier may be a little over this method's converged values"]}, "run_times": ["structure search with the learned potential PET-MAD (190 atoms): 1,124 s on 16 vCPUs (AMD EPYC).", "r²SCAN relaxation (190 atoms): 2,232 s on 16 vCPUs (AMD EPYC).", "r²SCAN single point (190 atoms): 3,884 s on 60 vCPUs (Intel Xeon)."]}